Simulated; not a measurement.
{"subject": "A step of wet etching: the Mo–O bond of MoO₂(OH)–OMoO₂OH, attacked in water by HF₂⁻, with 3 further water molecules", "context": "The cluster is a free molecule that stands for one site of MoO₃, as on the metal in an oxidising bath, with no lattice to hold it. A metal starts with at most four neighbours here, fewer than it has in many solids, and so may react far more easily than its film. Its levels include its uptake of water, which is taken to be fast, so they aren't like for like with a nonmetal's. It can take up only the case's own few waters, which it shares with any second metal, so it may still have too few. The etchant is met in buffered and dilute HF. Clusters and etchants are crossed systematically, so this needn't be a workable etch, and one step's rate isn't a film's etch rate.", "cluster_smiles": "[O]=[Mo](=[O])([OH])[O:2][Mo:1](=[O])(=[O])[OH]", "etchant_smiles": "[F-:3].F", "numbered_atoms": "1 is the centre, 2 leaves it, and 3 or an atom like it attacks. Protons on N, O, S and halogens are free to move, so the names are of the starting forms.", "total_charge": -1, "method": {"search": "A learned potential (OrbMol-v2), with a correction for the solvent that we fitted to DFT, searched at random for the complexes, intermediates and saddles, with protons passing directly or by way of the other molecules. It kept only paths on which the named etchant breaks the named bond, though a water may bind the centre too, and which leave the cluster's other bonds whole. So an attack by another of the molecules, on another bond or on a capping group may be faster. It also left out structures with a further bridge to a metal, which can be much lower. Most of that search ran on a quicker network that we taught to copy the potential, which then refined the lowest. A second search tried more of the waters on each metal, and other ways of sharing them and their protons, at the minima and saddles of the likelier paths, and a third did so again at those that then seemed to decide the barrier. DFT converged those that seemed clearly lower, and ωB97M-V chose among them. B3LYP-D4 binds each of a metal's ligands about 10 kJ/mol more weakly than ωB97M-V. That, and its liking for H₃O⁺, were then allowed for in choosing those forms, the paths and the side wells. All structures are closed shells, so no path by way of radicals, or of the solid's own electrons and holes, was searched.", "structures_and_vibrations": "B3LYP-D4 in PySCF, in a C-PCM continuum of water with SMD's radii (but at least 2 Å for metals), then converged the lowest candidates, followed each saddle downhill to both its ends by relaxations in short steps, and gave the vibrations, by differences of its forces. Its basis is def2-SVP on H to F, and def2-TZVP on heavier atoms without the main groups' f functions, with diffuse functions on N, chalcogens and halogens. Every structure, vibration and energy here is from DFT or beyond. ", "energies": "Final energies are single points by PySCF, in the def2-TZVPD basis with density fitting, in SMD's continuum of water at 25 °C, with SMD18's radii for Br and I and at least 2 Å for each metal. Elements past Kr have def2's scalar-relativistic core potentials, and there is no other relativity, no spin–orbit coupling and no counterpoise correction. The second continuum is C-PCM, with 1.2 times the van der Waals radii (1.32 Å for H, and at least 2.4 Å for metals) and no surface tensions. The values in a vacuum are on the same structures. There most ions with two or more negative charges don't bind their last electrons, which only the basis holds in. CCSD(T) is a composite estimate of its basis limit in a vacuum, with ωB97M-V's solvation energy added: Hartree–Fock in quadruple zeta, MP2's correlation extrapolated from triple and quadruple zeta (both by PySCF), and Psi4's DLPNO-CCSD(T) less its local MP2 in triple zeta, with its normal cut-offs, but for a tight one on pairs and looser ones on triples. The bases are jun-cc-pV(n+d)Z for H, B to F and Al to Cl, cc-pwCVnZ for the d block, and aug-cc-pwCVnZ less its highest diffuse shell for the heavier p block, with core potentials from Cu on. The d block's outer cores and the heavier p block's d shells are correlated, and other cores are frozen. On 14 small reactions of ours, the local approximation was 0.014 eV (0.6% of their mean size) from canonical CCSD(T) on average, and at most 0.04 eV (3%), and bound every complex a little too weakly.", "charges_and_bond_orders": "Charges, Wiberg's bond orders (both in intrinsic atomic orbitals) and frontier levels are ωB97M-V's in SMD. Atoms are numbered by their lines in that point's own structure, and angles are in degrees.", "free_energies": "A free energy adds to each method's energy the zero-point and thermal terms of a rigid rotor and harmonic oscillator, with Grimme's free-rotor entropy for soft modes, at 1 mol/L. Each state is the lowest arrangement that was found for it, with no symmetry number or entropy of conformers, so values are for one bond. Changes of conformer and of hydrogen bonds, the moves of protons away from an intermediate's centre or within the reactants' and products' complexes, and a metal's uptake of water are all taken to be fast.", "barriers_and_rates": "The barrier is the largest rise in free energy along the path, from the separate reactants, their complex, or any intermediate that is reached before that rise's top. B3LYP-D4, with estimated thermal terms, judges which minima off the path are so reached. But where such a minimum seemed deep enough to raise the barrier, and its way in lay within about 30 kJ/mol of that top, ωB97M-V at 25 °C settles it for all methods. Every method's barrier is along the path that is lowest by ωB97M-V, which needn't be its own lowest. Rates are Eyring's, with no tunnelling or recrossing. The continuum is that of pure water at 25 °C at every temperature, which is a rough stand-in for a hot or concentrated bath, and its own entropy is counted in the energy. Bringing molecules together costs a gas's entropy here, so a barrier from the separate reactants probably grows too fast with temperature, by roughly 15 kJ/mol in 100 K, and these rates give no reliable activation energy."}, "known_errors": "These calculations missed their check against measurements, in every method. On 31 measured rates of molecules in water, ωB97M-V's barriers are 13 kJ/mol (17%) off on average, which is over a hundredfold in rate. It orders 49 of 53 clearly different pairs of molecules' rates rightly, but its differences are about as far off as the measured ones are large. Against 19 etch rates of Si, Ge and their compounds, each taken as one site's barrier, it's 27 kJ/mol (30%) off, and orders only 16 of 21 clear pairs rightly, so it doesn't predict selectivities. Its 22 activation energies are 30 kJ/mol (51%) too low on average. No molecule tested an oxidation, fluoride's attack on Si, or any bond of Si or Ge but Si–O, and nothing tested HfO₂, ZrO₂, a low-k film or any III–V compound but AlN. For metals, ωB97M-V's barriers are 15 kJ/mol (29%) too low on average for eight exchanges on dissolved Al and Ga. Against nine etch rates of metals' oxides they are 44 (54%) too low, and order only 8 of 14 clear pairs rightly. In our own tests, three new searches in place of the one, with an earlier and less thorough way of following them up, moved 102 barriers by 4 kJ/mol (6%) on average, 13 of them by over 10, and by at most 26. Converging and vibrating the structures again in a triple-zeta basis on every atom moved 21 smaller cases' barriers by 1.2 kJ/mol (1.4%) on average, and by at most 4. The forces leave out the grid's response. Adding it, on a finer grid, moved 34 structures' free energies by 0.3 kJ/mol on average (0.4% of a typical barrier), and by at most 3.", "separate_reactants": {"about": "The zero of every level is the cluster alone at 1 mol/L, and the etchant together with its waters at 1 mol/L, each in the continuum. Its metal has taken up no more water there, so the other levels include any that it then binds. The etchant's waters are arranged as in a further search, for forms with fewer hydrogen bonds, whose softer vibrations lower the free energy. ", "cluster": {"centre": "Mo6", "centre's_charge": 1.97, "centre's_neighbours": [{"atoms": "Mo6–O5", "group": "O(Mo), which leaves", "length_ang": 1.88, "bond_order": 0.76, "charge": -0.8, "hydrogen_bonds_accepted": 0}, {"atoms": "Mo6–O7", "group": "O", "length_ang": 1.697, "bond_order": 1.72, "charge": -0.62, "hydrogen_bonds_accepted": 0, "angle_from_the_leaving_atom": 110}, {"atoms": "Mo6–O8", "group": "O", "length_ang": 1.695, "bond_order": 1.73, "charge": -0.61, "hydrogen_bonds_accepted": 0, "angle_from_the_leaving_atom": 108}, {"atoms": "Mo6–O9", "group": "OH", "length_ang": 1.867, "bond_order": 0.87, "charge": -0.77, "hydrogen_bonds_accepted": 0, "angle_from_the_leaving_atom": 111}], "highest_filled_eV": -11.493, "lowest_empty_eV": -0.696, "imaginary_modes_counted_as_real_per_cm": ["28i"]}, "etchant_with_its_waters": {"molecules": "HF₂⁻ + 3 H₂O", "highest_filled_eV": -11.33, "imaginary_modes_counted_as_real_per_cm": ["52i"]}}, "mechanism": "binding first: the metal takes a new group, beside its waters or in place of one, and the bond breaks afterwards", "lowest_path_found": [{"point": "the reactants' complex", "molecules": "Mo₂H₆O₉ + HF₂⁻ + H₂O", "free_energy_at_25_C_kJ_per_mol": {"ωB97M-V": -7.4, "PBE0-D3(BJ)": -6.0, "r²SCAN-D4": -24.4, "LC-ωPBE-D3(BJ)": -3.5, "ωB97M-V in C-PCM": -38.4}, "energy_without_thermal_terms_by_ωB97M-V_kJ_per_mol": -100.1, "centre": "Mo6", "centre's_charge": 1.94, "centre's_neighbours": [{"atoms": "Mo6–O5", "group": "O(Mo), which leaves", "length_ang": 1.83, "bond_order": 0.94, "charge": -0.81, "hydrogen_bonds_accepted": 0}, {"atoms": "Mo6–O7", "group": "O", "length_ang": 1.717, "bond_order": 1.59, "charge": -0.69, "hydrogen_bonds_accepted": 1, "angle_from_the_leaving_atom": 108}, {"atoms": "Mo6–O8", "group": "O", "length_ang": 1.713, "bond_order": 1.64, "charge": -0.69, "hydrogen_bonds_accepted": 0, "angle_from_the_leaving_atom": 110}, {"atoms": "Mo6–O9", "group": "OH", "length_ang": 1.847, "bond_order": 0.93, "charge": -0.79, "hydrogen_bonds_accepted": 0, "angle_from_the_leaving_atom": 111}]}, {"point": "saddle 1", "what": "Between the two ends of its descents, Mo6–F10 forms and H15 moves from F10 to O13.", "unstable_mode_per_cm": "275i", "that_mode_mostly_changes": ["Mo6–F10", "O13–H15", "F10–H15"], "free_energy_at_25_C_kJ_per_mol": {"ωB97M-V": 18.6, "PBE0-D3(BJ)": -1.6, "r²SCAN-D4": -18.3, "LC-ωPBE-D3(BJ)": 17.7, "ωB97M-V in C-PCM": 7.1}, "energy_without_thermal_terms_by_ωB97M-V_kJ_per_mol": -77.4, "centre": "Mo6", "centre's_charge": 1.93, "centre's_neighbours": [{"atoms": "Mo6–O5", "group": "O(Mo), which leaves", "length_ang": 1.889, "bond_order": 0.76, "charge": -0.82, "hydrogen_bonds_accepted": 0}, {"atoms": "Mo6–O7", "group": "O", "length_ang": 1.703, "bond_order": 1.71, "charge": -0.63, "hydrogen_bonds_accepted": 0, "angle_from_the_leaving_atom": 111}, {"atoms": "Mo6–O8", "group": "O", "length_ang": 1.717, "bond_order": 1.62, "charge": -0.66, "hydrogen_bonds_accepted": 1, "angle_from_the_leaving_atom": 99}, {"atoms": "Mo6–O9", "group": "OH", "length_ang": 1.855, "bond_order": 0.91, "charge": -0.79, "hydrogen_bonds_accepted": 0, "angle_from_the_leaving_atom": 127}, {"atoms": "Mo6–F10", "group": "F", "length_ang": 2.452, "bond_order": 0.13, "charge": -0.62, "hydrogen_bonds_accepted": 1, "angle_from_the_leaving_atom": 74}], "other_changing_bonds": [{"atoms": "F10–H15", "length_ang": 1.145, "bond_order": 0.4}, {"atoms": "O13–H15", "length_ang": 1.208, "bond_order": 0.42}]}, {"point": "intermediate 1", "what": "an intermediate with the bond whole, and a new group other than water on the metal", "molecules": "Mo₂H₄O₈F⁻ + F⁻ + H₃O⁺ + H₂O", "free_energy_at_25_C_kJ_per_mol": {"ωB97M-V": -17.1, "PBE0-D3(BJ)": -19.1, "r²SCAN-D4": -40.7, "LC-ωPBE-D3(BJ)": -13.7, "ωB97M-V in C-PCM": -45.7}, "energy_without_thermal_terms_by_ωB97M-V_kJ_per_mol": -123.0, "centre": "Mo6", "centre's_charge": 1.92, "centre's_neighbours": [{"atoms": "Mo6–O5", "group": "O(Mo), which leaves", "length_ang": 1.897, "bond_order": 0.73, "charge": -0.82, "hydrogen_bonds_accepted": 0}, {"atoms": "Mo6–O7", "group": "OH₂", "length_ang": 2.355, "bond_order": 0.19, "charge": -0.77, "hydrogen_bonds_accepted": 0, "angle_from_the_leaving_atom": 80}, {"atoms": "Mo6–O8", "group": "O", "length_ang": 1.703, "bond_order": 1.74, "charge": -0.6, "hydrogen_bonds_accepted": 0, "angle_from_the_leaving_atom": 100}, {"atoms": "Mo6–O9", "group": "O", "length_ang": 1.704, "bond_order": 1.74, "charge": -0.61, "hydrogen_bonds_accepted": 0, "angle_from_the_leaving_atom": 100}, {"atoms": "Mo6–F10", "group": "F", "length_ang": 1.933, "bond_order": 0.55, "charge": -0.58, "hydrogen_bonds_accepted": 0, "angle_from_the_leaving_atom": 152}, {"atoms": "Mo6–O12", "group": "OH₂", "length_ang": 2.315, "bond_order": 0.21, "charge": -0.77, "hydrogen_bonds_accepted": 0, "angle_from_the_leaving_atom": 83}]}, {"point": "saddle 2", "what": "Between the two ends of its descents, Mo6–F11 forms and H23 moves from F11 to O14.", "unstable_mode_per_cm": "46i", "that_mode_mostly_changes": ["Mo6–F11"], "free_energy_at_25_C_kJ_per_mol": {"ωB97M-V": -3.1, "PBE0-D3(BJ)": -9.5, "r²SCAN-D4": -24.3, "LC-ωPBE-D3(BJ)": -1.1, "ωB97M-V in C-PCM": -33.8}, "energy_without_thermal_terms_by_ωB97M-V_kJ_per_mol": -99.2, "centre": "Mo6", "centre's_charge": 1.96, "centre's_neighbours": [{"atoms": "Mo6–O5", "group": "O(Mo), which leaves", "length_ang": 1.885, "bond_order": 0.77, "charge": -0.82, "hydrogen_bonds_accepted": 0}, {"atoms": "Mo6–O7", "group": "OH₂", "length_ang": 2.174, "bond_order": 0.31, "charge": -0.73, "hydrogen_bonds_accepted": 0, "angle_from_the_leaving_atom": 78}, {"atoms": "Mo6–O8", "group": "O", "length_ang": 1.706, "bond_order": 1.69, "charge": -0.61, "hydrogen_bonds_accepted": 1, "angle_from_the_leaving_atom": 100}, {"atoms": "Mo6–O9", "group": "O", "length_ang": 1.694, "bond_order": 1.77, "charge": -0.59, "hydrogen_bonds_accepted": 0, "angle_from_the_leaving_atom": 101}, {"atoms": "Mo6–F10", "group": "F", "length_ang": 1.934, "bond_order": 0.55, "charge": -0.58, "hydrogen_bonds_accepted": 0, "angle_from_the_leaving_atom": 151}, {"atoms": "Mo6–F11", "group": "FH", "length_ang": 3.273, "bond_order": 0, "charge": -0.59, "hydrogen_bonds_accepted": 0, "angle_from_the_leaving_atom": 92}], "other_changing_bonds": [{"atoms": "F11–H23", "length_ang": 1.015, "bond_order": 0.55}, {"atoms": "O14–H23", "length_ang": 1.411, "bond_order": 0.27}]}, {"point": "intermediate 2", "what": "an intermediate with the bond whole, and a new group other than water on the metal", "molecules": "Mo₂H₂O₇F₂²⁻ + H₃O⁺ + 2 H₂O", "free_energy_at_25_C_kJ_per_mol": {"ωB97M-V": -30.7, "PBE0-D3(BJ)": -31.1, "r²SCAN-D4": -52.7, "LC-ωPBE-D3(BJ)": -27.6, "ωB97M-V in C-PCM": -62.8}, "energy_without_thermal_terms_by_ωB97M-V_kJ_per_mol": -130.5, "centre": "Mo6", "centre's_charge": 1.94, "centre's_neighbours": [{"atoms": "Mo6–O5", "group": "O(Mo), which leaves", "length_ang": 1.92, "bond_order": 0.68, "charge": -0.83, "hydrogen_bonds_accepted": 0}, {"atoms": "Mo6–O7", "group": "OH₂", "length_ang": 2.394, "bond_order": 0.17, "charge": -0.77, "hydrogen_bonds_accepted": 0, "angle_from_the_leaving_atom": 82}, {"atoms": "Mo6–O8", "group": "O", "length_ang": 1.703, "bond_order": 1.74, "charge": -0.61, "hydrogen_bonds_accepted": 0, "angle_from_the_leaving_atom": 100}, {"atoms": "Mo6–O9", "group": "O", "length_ang": 1.709, "bond_order": 1.72, "charge": -0.63, "hydrogen_bonds_accepted": 0, "angle_from_the_leaving_atom": 98}, {"atoms": "Mo6–F10", "group": "F", "length_ang": 1.942, "bond_order": 0.54, "charge": -0.59, "hydrogen_bonds_accepted": 0, "angle_from_the_leaving_atom": 155}, {"atoms": "Mo6–F11", "group": "F", "length_ang": 2.096, "bond_order": 0.31, "charge": -0.64, "hydrogen_bonds_accepted": 1, "angle_from_the_leaving_atom": 82}]}, {"point": "saddle 3", "what": "Between the two ends of its descents, Mo6–O5 breaks.", "unstable_mode_per_cm": "43i", "that_mode_mostly_changes": ["O5–Mo6"], "free_energy_at_25_C_kJ_per_mol": {"ωB97M-V": -7.9, "PBE0-D3(BJ)": -2.3, "r²SCAN-D4": -23.5, "LC-ωPBE-D3(BJ)": -2.2, "ωB97M-V in C-PCM": -38.0}, "energy_without_thermal_terms_by_ωB97M-V_kJ_per_mol": -105.2, "centre": "Mo6", "centre's_charge": 1.98, "centre's_neighbours": [{"atoms": "Mo6–O5", "group": "O(Mo), which leaves", "length_ang": 3.044, "bond_order": 0.05, "charge": -0.77, "hydrogen_bonds_accepted": 1}, {"atoms": "Mo6–O8", "group": "O", "length_ang": 1.695, "bond_order": 1.77, "charge": -0.58, "hydrogen_bonds_accepted": 0, "angle_from_the_leaving_atom": 73}, {"atoms": "Mo6–O9", "group": "O", "length_ang": 1.687, "bond_order": 1.81, "charge": -0.56, "hydrogen_bonds_accepted": 0, "angle_from_the_leaving_atom": 174}, {"atoms": "Mo6–F10", "group": "F", "length_ang": 1.933, "bond_order": 0.54, "charge": -0.55, "hydrogen_bonds_accepted": 1, "angle_from_the_leaving_atom": 87}, {"atoms": "Mo6–F11", "group": "F", "length_ang": 1.903, "bond_order": 0.6, "charge": -0.55, "hydrogen_bonds_accepted": 0, "angle_from_the_leaving_atom": 75}, {"atoms": "Mo6–O12", "group": "OH₂", "length_ang": 2.136, "bond_order": 0.35, "charge": -0.75, "hydrogen_bonds_accepted": 0, "angle_from_the_leaving_atom": 71}]}, {"point": "the products' complex", "molecules": "MoH₄O₄F₂ + MoHO₄⁻ + 2 H₂O", "free_energy_at_25_C_kJ_per_mol": {"ωB97M-V": -31.1, "PBE0-D3(BJ)": -21.1, "r²SCAN-D4": -44.6, "LC-ωPBE-D3(BJ)": -22.6, "ωB97M-V in C-PCM": -62.6}, "energy_without_thermal_terms_by_ωB97M-V_kJ_per_mol": -132.6, "centre": "Mo6", "centre's_charge": 1.97, "centre's_neighbours": [{"atoms": "Mo6–O5", "group": "OH(Mo), which leaves", "length_ang": 5.862, "bond_order": 0, "charge": -0.84, "hydrogen_bonds_accepted": 0}, {"atoms": "Mo6–O7", "group": "OH₂", "length_ang": 2.25, "bond_order": 0.24, "charge": -0.76, "hydrogen_bonds_accepted": 0}, {"atoms": "Mo6–O8", "group": "O", "length_ang": 1.697, "bond_order": 1.78, "charge": -0.58, "hydrogen_bonds_accepted": 0}, {"atoms": "Mo6–O9", "group": "O", "length_ang": 1.695, "bond_order": 1.79, "charge": -0.57, "hydrogen_bonds_accepted": 0}, {"atoms": "Mo6–F10", "group": "F", "length_ang": 1.926, "bond_order": 0.55, "charge": -0.55, "hydrogen_bonds_accepted": 1}, {"atoms": "Mo6–F11", "group": "F", "length_ang": 1.909, "bond_order": 0.59, "charge": -0.55, "hydrogen_bonds_accepted": 0}, {"atoms": "Mo6–O12", "group": "OH₂", "length_ang": 2.321, "bond_order": 0.2, "charge": -0.76, "hydrogen_bonds_accepted": 0}]}], "barrier": {"at_25_C_kJ_per_mol": {"ωB97M-V": 26.0, "PBE0-D3(BJ)": 28.8, "r²SCAN-D4": 29.2, "LC-ωPBE-D3(BJ)": 25.4, "ωB97M-V in C-PCM": 45.5}, "range_over_the_methods_kJ_per_mol": 20.1, "that_range_as_percent_of_ωB97M-V's_barrier": 77, "by_ωB97M-V_it_runs": "from the reactants' complex to saddle 1", "its_parts_by_ωB97M-V_kJ_per_mol": {"energy_in_a_vacuum": 29.6, "the_continuum": -6.9, "zero_point_energy": -1.8, "thermal_enthalpy": -5.7, "minus_T_times_entropy": 10.7}, "the_same_rise_by_the_structures'_B3LYP-D4_kJ_per_mol": 0.0}, "rates": [{"celsius": 25, "barrier_by_ωB97M-V_kJ_per_mol": 26.0, "log10_of_the_rate_per_second_with_1_mol_per_L_of_etchant": {"ωB97M-V": 8.2, "PBE0-D3(BJ)": 7.7, "r²SCAN-D4": 7.7, "LC-ωPBE-D3(BJ)": 8.3, "ωB97M-V in C-PCM": 4.8}}, {"celsius": 80, "barrier_by_ωB97M-V_kJ_per_mol": 34.4, "log10_of_the_rate_per_second_with_1_mol_per_L_of_etchant": {"ωB97M-V": 7.8, "PBE0-D3(BJ)": 8.6, "r²SCAN-D4": 8.5, "LC-ωPBE-D3(BJ)": 7.9, "ωB97M-V in C-PCM": 5.9}}], "another_path": {"mechanism": "binding first: the metal takes a new group, beside its waters or in place of one, and the bond breaks afterwards", "points": ["the reactants' complex", "saddle 1", "intermediate 1", "saddle 2", "intermediate 2", {"point": "saddle 4", "what": "Between the two ends of its descents, H18 moves from O7 to O5.", "unstable_mode_per_cm": "516i", "that_mode_mostly_changes": ["O7–H18", "O5–H18"], "free_energy_at_25_C_kJ_per_mol": {"ωB97M-V": -19.5, "PBE0-D3(BJ)": -15.0, "r²SCAN-D4": -38.4, "LC-ωPBE-D3(BJ)": -15.8, "ωB97M-V in C-PCM": -49.6}, "energy_without_thermal_terms_by_ωB97M-V_kJ_per_mol": -107.3, "centre": "Mo6", "centre's_charge": 1.96, "centre's_neighbours": [{"atoms": "Mo6–O5", "group": "OH(Mo), which leaves", "length_ang": 2.228, "bond_order": 0.26, "charge": -0.87, "hydrogen_bonds_accepted": 0}, {"atoms": "Mo6–O8", "group": "O", "length_ang": 1.7, "bond_order": 1.78, "charge": -0.58, "hydrogen_bonds_accepted": 0, "angle_from_the_leaving_atom": 166}, {"atoms": "Mo6–O9", "group": "O", "length_ang": 1.694, "bond_order": 1.79, "charge": -0.57, "hydrogen_bonds_accepted": 0, "angle_from_the_leaving_atom": 90}, {"atoms": "Mo6–F10", "group": "F", "length_ang": 1.939, "bond_order": 0.53, "charge": -0.56, "hydrogen_bonds_accepted": 1, "angle_from_the_leaving_atom": 80}, {"atoms": "Mo6–F11", "group": "F", "length_ang": 1.907, "bond_order": 0.59, "charge": -0.55, "hydrogen_bonds_accepted": 0, "angle_from_the_leaving_atom": 81}, {"atoms": "Mo6–O12", "group": "OH₂", "length_ang": 2.334, "bond_order": 0.19, "charge": -0.76, "hydrogen_bonds_accepted": 0, "angle_from_the_leaving_atom": 82}], "other_changing_bonds": [{"atoms": "O5–H18", "length_ang": 1.156, "bond_order": 0.47}, {"atoms": "O7–H18", "length_ang": 1.272, "bond_order": 0.36}]}, {"point": "intermediate 3", "what": "an intermediate with the bond whole, and a new group other than water on the metal", "molecules": "Mo₂H₃O₇F₂⁻ + 3 H₂O", "free_energy_at_25_C_kJ_per_mol": {"ωB97M-V": -29.1, "PBE0-D3(BJ)": -16.6, "r²SCAN-D4": -40.4, "LC-ωPBE-D3(BJ)": -22.1, "ωB97M-V in C-PCM": -63.4}, "energy_without_thermal_terms_by_ωB97M-V_kJ_per_mol": -125.1, "centre": "Mo6", "centre's_charge": 1.96, "centre's_neighbours": [{"atoms": "Mo6–O5", "group": "OH(Mo), which leaves", "length_ang": 2.22, "bond_order": 0.26, "charge": -0.85, "hydrogen_bonds_accepted": 0}, {"atoms": "Mo6–O8", "group": "O", "length_ang": 1.697, "bond_order": 1.78, "charge": -0.58, "hydrogen_bonds_accepted": 0, "angle_from_the_leaving_atom": 95}, {"atoms": "Mo6–O9", "group": "O", "length_ang": 1.7, "bond_order": 1.76, "charge": -0.59, "hydrogen_bonds_accepted": 0, "angle_from_the_leaving_atom": 160}, {"atoms": "Mo6–F10", "group": "F", "length_ang": 1.912, "bond_order": 0.59, "charge": -0.56, "hydrogen_bonds_accepted": 0, "angle_from_the_leaving_atom": 79}, {"atoms": "Mo6–F11", "group": "F", "length_ang": 1.923, "bond_order": 0.56, "charge": -0.56, "hydrogen_bonds_accepted": 0, "angle_from_the_leaving_atom": 78}, {"atoms": "Mo6–O12", "group": "OH₂", "length_ang": 2.322, "bond_order": 0.2, "charge": -0.77, "hydrogen_bonds_accepted": 0, "angle_from_the_leaving_atom": 76}]}, {"point": "saddle 5", "what": "Between the two ends of its descents, Mo6–O5 breaks.", "unstable_mode_per_cm": "34i", "that_mode_mostly_changes": ["O5–Mo6"], "free_energy_at_25_C_kJ_per_mol": {"ωB97M-V": -5.5, "PBE0-D3(BJ)": -3.1, "r²SCAN-D4": -21.1, "LC-ωPBE-D3(BJ)": -2.7, "ωB97M-V in C-PCM": -32.8}, "energy_without_thermal_terms_by_ωB97M-V_kJ_per_mol": -99.8, "centre": "Mo6", "centre's_charge": 2.0, "centre's_neighbours": [{"atoms": "Mo6–O5", "group": "OH(Mo), which leaves", "length_ang": 3.386, "bond_order": 0, "charge": -0.84, "hydrogen_bonds_accepted": 0}, {"atoms": "Mo6–O8", "group": "O", "length_ang": 1.694, "bond_order": 1.76, "charge": -0.59, "hydrogen_bonds_accepted": 0, "angle_from_the_leaving_atom": 70}, {"atoms": "Mo6–O9", "group": "O", "length_ang": 1.69, "bond_order": 1.79, "charge": -0.58, "hydrogen_bonds_accepted": 0, "angle_from_the_leaving_atom": 166}, {"atoms": "Mo6–F10", "group": "F", "length_ang": 1.91, "bond_order": 0.59, "charge": -0.55, "hydrogen_bonds_accepted": 0, "angle_from_the_leaving_atom": 95}, {"atoms": "Mo6–F11", "group": "F", "length_ang": 1.91, "bond_order": 0.59, "charge": -0.56, "hydrogen_bonds_accepted": 0, "angle_from_the_leaving_atom": 68}, {"atoms": "Mo6–O12", "group": "OH₂", "length_ang": 2.126, "bond_order": 0.35, "charge": -0.74, "hydrogen_bonds_accepted": 0, "angle_from_the_leaving_atom": 69}]}, "the products' complex"], "barrier_at_25_C_kJ_per_mol": {"ωB97M-V": 26.0, "PBE0-D3(BJ)": 28.1, "r²SCAN-D4": 31.5, "LC-ωPBE-D3(BJ)": 24.9, "ωB97M-V in C-PCM": 45.5}}, "net_reaction": {"about": "That bond's reaction with the neutral reagent, between separate molecules in the continuum with no explicit water, each at 1 mol/L but for water, which is pure. Against eight measured equilibria, ωB97M-V's net reactions are 28 kJ/mol (109%) too favourable for the four in which HF replaces a borate's OH, and 6 (47%) off on average for the rest. Against the NBS tables (Wagman et al., J. Phys. Chem. Ref. Data 11, Suppl. 2, 1982), ωB97M-V in SMD hydrates a lone HF 14 kJ/mol (43%) too weakly, and a water 4 kJ/mol (16%) too strongly, which by itself makes the side with HF too high.", "smiles": "F + [O]=[Mo](=[O])([OH])[O][Mo](=[O])(=[O])[OH] >> [O]=[Mo](=[O])([OH])[F] + [O]=[Mo](=[O])([OH])[OH]", "free_energy_at_25_C_kJ_per_mol": {"ωB97M-V": -15.1, "PBE0-D3(BJ)": -8.4, "r²SCAN-D4": -15.9, "LC-ωPBE-D3(BJ)": -12.6, "CCSD(T)": 0.5, "ωB97M-V in C-PCM": -13.3}, "energy_without_thermal_terms_by_ωB97M-V_kJ_per_mol": -7.0}, "other_saddles_or_held_points": {"about": "These are the structures' own B3LYP-D4 energies, with no thermal terms, above the reactants' complex. None is on the paths above.", "list": [{"between": ["the products' complex", "intermediate 1"], "is_a_saddle": true, "energy_kJ_per_mol": 31.4, "changing_bonds_ang": ["O–Mo 2.71", "O–H 1.35", "F–H 1.04"]}]}, "starts_in_the_search": 9698, "series": ["MO₂(OH)–OMO₂OH, in which what changes is the element M", "MoO₂(OH)–OMoO₂OH with each etchant"], "structures_ang": {"the separate cluster": ["O 0.013 0.832 -2.370", "Mo 0.244 -0.690 -1.662", "O 1.974 -1.318 -1.981", "O -0.847 -1.778 -2.377", "O -0.124 -0.597 0.179", "Mo -0.273 0.577 1.640", "O 0.750 1.913 1.423", "O 0.221 -0.248 3.037", "O -2.016 1.222 1.820", "H 2.702 -0.685 -2.125", "H -2.645 0.774 2.417"], "the reactants' complex": ["O 0.971 -0.322 -3.425", "Mo 0.709 0.771 -2.144", "O 2.496 1.044 -1.502", "O 0.473 2.276 -2.905", "O -1.188 0.287 -1.840", "Mo -2.484 -0.069 -0.598", "O -2.428 1.176 0.582", "O -4.020 -0.082 -1.356", "O -2.183 -1.703 0.209", "F 1.926 1.393 1.992", "F 1.552 -0.875 1.824", "O 0.327 1.893 -0.108", "O 0.967 -1.054 -0.711", "O -0.842 -1.833 2.399", "H -1.647 -1.752 1.086", "H 1.773 0.349 1.955", "H -0.565 1.852 0.284", "H 0.223 -1.677 -0.735", "H 0.955 1.741 0.636", "H -1.251 -1.268 3.072", "H 1.199 -0.950 0.250", "H 0.059 -1.450 2.244", "H 2.978 0.254 -1.209"], "saddle 1": ["O -1.354 -2.795 0.634", "Mo 0.282 -2.227 0.727", "O 0.392 -0.977 1.969", "O 1.327 -3.540 1.119", "O 0.779 -1.466 -0.929", "Mo 0.503 -0.039 -2.135", "O 1.441 -0.227 -3.544", "O -1.100 -0.405 -2.629", "O 0.372 1.766 -1.733", "F 2.637 0.441 -1.027", "F -0.029 2.591 0.616", "O -2.740 -0.470 -0.248", "O 2.025 1.091 1.150", "O -1.465 0.851 1.547", "H 2.368 0.753 0.041", "H 0.163 2.123 -0.802", "H -2.463 -1.366 0.043", "H 1.298 1.764 1.011", "H -2.305 -0.367 -1.119", "H -2.002 0.395 0.794", "H 1.560 0.314 1.549", "H -0.904 1.634 1.139", "H -0.786 0.160 1.827"], "intermediate 1": ["O -3.764 -1.484 0.318", "Mo -2.142 -1.167 -0.186", "O -2.030 -1.320 -1.919", "O -1.056 -2.325 0.562", "O -1.638 0.569 0.298", "Mo -0.746 2.174 0.773", "O 0.250 0.676 2.293", "O -1.191 3.161 -0.541", "O -1.738 2.690 2.059", "F 0.828 3.154 1.322", "F 2.288 -0.379 1.061", "O 0.960 1.287 -0.516", "O 0.596 -0.703 -2.411", "O 1.386 -2.113 -0.322", "H 0.958 -0.729 -3.309", "H 0.466 -2.296 0.062", "H 0.717 0.690 -1.262", "H 1.057 0.215 1.932", "H 1.598 0.754 0.019", "H -0.358 -0.950 -2.471", "H 0.537 1.107 3.113", "H 1.193 -1.649 -1.195", "H 1.827 -1.361 0.320"], "saddle 2": ["O -0.168 -2.362 -0.020", "Mo -1.526 -1.530 -0.758", "O -2.990 -2.367 -0.387", "O -1.312 -1.486 -2.481", "O -1.601 0.226 -0.069", "Mo -0.990 1.990 0.192", "O -0.668 1.117 2.158", "O -0.147 2.219 -1.272", "O -2.440 2.855 0.060", "F 0.017 3.305 1.190", "F 2.085 0.975 0.670", "O 0.090 -1.333 2.535", "O 0.925 0.158 -2.975", "O 2.112 -0.960 -0.794", "H 0.138 -0.429 -2.967", "H 1.392 -1.559 -0.486", "H 0.074 -1.799 1.667", "H -0.385 0.144 2.273", "H 1.020 -1.338 2.812", "H 0.615 0.960 -2.510", "H -0.103 1.651 2.741", "H 1.763 -0.594 -1.651", "H 2.100 0.156 0.071"], "intermediate 2": ["O -2.041 -0.357 1.608", "Mo -2.274 0.039 -0.081", "O -3.620 1.116 -0.234", "O -2.596 -1.428 -0.981", "O -0.721 0.818 -0.758", "Mo 0.517 2.252 -1.068", "O 1.114 1.801 1.207", "O 0.327 2.436 -2.750", "O -0.412 3.521 -0.400", "F 2.208 3.193 -0.897", "F 1.872 0.656 -1.188", "O -0.324 -2.830 -1.503", "O 0.573 -0.758 2.068", "O 1.477 -1.593 -0.197", "H -0.418 -0.713 2.041", "H 1.120 -1.367 0.728", "H -1.195 -2.392 -1.320", "H 0.653 2.394 1.821", "H -0.424 -3.748 -1.206", "H 0.827 -1.139 2.922", "H 0.959 0.891 1.557", "H 0.739 -2.101 -0.718", "H 1.638 -0.691 -0.651"], "saddle 3": ["O -2.115 -2.178 -0.109", "Mo -0.706 -1.778 1.096", "O -0.574 -3.067 2.237", "O -1.050 -0.275 1.935", "O 0.786 -1.600 0.215", "Mo 0.376 -0.673 -2.656", "O 2.169 0.800 0.525", "O 0.362 -2.367 -2.668", "O 0.314 -0.189 -4.270", "F -1.496 -0.474 -2.221", "F 2.234 -0.438 -2.314", "O 0.391 1.035 -1.372", "O -1.688 1.691 0.079", "O 0.724 1.679 2.708", "H -1.543 1.055 0.818", "H 1.899 -0.143 0.551", "H 1.130 1.052 -0.676", "H 1.754 1.185 1.335", "H -0.451 1.297 -0.878", "H -1.556 2.569 0.469", "H -2.124 -1.616 -0.913", "H 1.110 1.460 3.569", "H 0.054 0.974 2.541"], "the products' complex": ["O -0.535 -4.150 1.234", "Mo -0.573 -2.444 0.968", "O -0.327 -2.073 -0.733", "O 0.702 -1.661 1.865", "O -2.245 -1.772 1.530", "Mo 1.988 1.778 -0.429", "O 0.554 0.943 1.089", "O 3.076 1.980 -1.717", "O 1.993 3.282 0.351", "F 0.339 1.993 -1.400", "F 3.139 0.806 0.743", "O 1.671 -0.351 -1.300", "O -1.739 0.143 -1.779", "O -2.146 0.834 0.802", "H -1.301 -0.692 -1.505", "H -2.354 -0.794 1.373", "H 2.469 -0.897 -1.371", "H 0.713 0.020 1.410", "H 0.934 -0.964 -1.040", "H -0.999 0.771 -1.873", "H -0.430 1.019 0.981", "H -2.165 0.671 -0.179", "H -2.765 1.558 0.979"], "saddle 4": ["O 1.666 2.619 -1.104", "Mo 1.330 1.826 0.416", "O 0.970 3.015 1.624", "O 2.707 0.891 0.930", "O -0.153 0.671 0.162", "Mo -1.890 0.597 -1.231", "O -0.262 -1.243 1.650", "O -2.952 0.690 -2.556", "O -2.784 -0.231 -0.055", "F -0.859 -0.903 -1.902", "F -2.083 2.391 -0.612", "O -0.396 1.722 -2.628", "O -0.574 -3.111 -0.257", "O 2.233 -1.226 2.639", "H 2.278 -0.941 3.565", "H -0.723 -2.444 -0.957", "H 0.416 2.085 -2.195", "H -0.209 -0.233 0.880", "H -0.090 1.211 -3.393", "H 0.641 -1.318 2.070", "H -0.368 -2.024 1.041", "H -1.406 -3.607 -0.200", "H 2.506 -0.438 2.112"], "intermediate 3": ["O 1.814 -1.966 0.235", "Mo 1.098 -1.066 1.540", "O 2.194 0.196 2.009", "O 0.809 -2.122 2.876", "O -0.553 -0.203 0.984", "Mo -2.439 -1.149 0.293", "O 1.270 -0.165 -1.902", "O -2.999 -1.522 1.850", "O -3.641 -1.752 -0.747", "F -2.930 0.698 0.268", "F -1.186 -2.600 0.148", "O -1.376 -0.485 -1.662", "O 2.282 1.889 -0.245", "O -0.308 2.308 0.467", "H 2.482 1.371 0.566", "H -0.488 0.801 0.785", "H -1.613 -1.004 -2.446", "H 1.579 -0.904 -1.338", "H -0.387 -0.335 -1.715", "H 3.014 2.514 -0.360", "H 1.626 0.627 -1.444", "H -0.868 2.531 -0.293", "H 0.621 2.338 0.131"], "saddle 5": ["O 0.849 1.225 1.738", "Mo 0.499 -0.394 2.327", "O -1.094 -0.450 3.006", "O 1.645 -0.811 3.562", "O 0.603 -1.652 0.921", "Mo -2.322 -1.450 -0.773", "O 1.580 -0.616 -1.385", "O -2.468 -2.536 0.519", "O -3.653 -1.698 -1.784", "F -2.942 0.095 0.163", "F -1.006 -2.426 -1.756", "O -0.962 0.059 -1.399", "O 2.796 1.471 -0.212", "O -0.773 2.321 -0.138", "H 2.662 2.318 -0.664", "H 1.033 -1.379 0.069", "H -0.002 -0.209 -1.520", "H 2.072 -1.057 -2.094", "H -0.956 0.954 -0.914", "H 2.152 1.472 0.534", "H 2.124 0.160 -1.078", "H -0.219 2.012 0.622", "H -1.618 2.591 0.255"]}, "run_times": ["search by a learned potential (OrbMol-v2) plus a model of solvation, 6 runs (11 to 23 atoms): 103 to 1,420 s each on 16 vCPUs (AMD EPYC, Intel Xeon).", "convergence of saddles, with the descents to their ends, by B3LYP-D4 in C-PCM water, in PySCF, 12 runs (23 atoms): 673 to 2,190 s each on 16 vCPUs (AMD EPYC, Intel Xeon).", "relaxation of the lowest candidates by B3LYP-D4 in C-PCM water, in PySCF, 9 runs (23 atoms): 341 to 801 s each on 16 vCPUs (AMD EPYC, Intel Xeon).", "vibrations by B3LYP-D4 in C-PCM water, in PySCF, 13 runs (23 atoms): 567 to 869 s each on 32 vCPUs (AMD EPYC, Intel Xeon).", "def2-TZVPD single points in PySCF, in four functionals in SMD water, and in ωB97M-V also in C-PCM and a vacuum, 16 runs (23 atoms): 696 to 1,017 s each on 8 vCPUs (AMD EPYC, Intel Xeon).", "relaxation of the lowest candidates by B3LYP-D4 in C-PCM water, in PySCF (11 atoms): 548 s on 8 vCPUs (Intel Xeon).", "vibrations by B3LYP-D4 in C-PCM water, in PySCF (11 atoms): 165 s on 16 vCPUs (AMD EPYC).", "relaxation of the lowest candidates by B3LYP-D4 in C-PCM water, in PySCF, 7 runs (2 to 12 atoms): 12 to 130 s each on 4 vCPUs (AMD EPYC, Intel Xeon).", "vibrations by B3LYP-D4 in C-PCM water, in PySCF, 6 runs (2 to 12 atoms): 7 to 189 s each on 4 vCPUs (AMD EPYC, Intel Xeon).", "def2-TZVPD single points in PySCF, in four functionals in SMD water, and in ωB97M-V also in C-PCM and a vacuum, 6 runs (2 to 12 atoms): 11 to 608 s each on 4 vCPUs (AMD EPYC, Intel Xeon).", "search by a learned potential (OrbMol-v2) plus a model of solvation, 3 runs (2 to 7 atoms): 11 to 157 s each on 4 vCPUs (AMD EPYC)."]}